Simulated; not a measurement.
{"film": "NbSi2", "face": "NbSi₂(10-12)", "precursor": "Nb(CH3O)5", "co_reactants": ["SiH3CH3"], "about": "A calculated cycle of thermal atomic layer deposition (ALD), in growth on one face of the film itself, so it says nothing of nucleation on another material. Its values are calculated, and use a measurement only where they say so. The precursor and the process may never have been tried, and volatility wasn't calculated. * marks an adsorbed species, (g) a gas and (s) a solid. Formulas show which atoms are joined, and no multiple bonds.", "caveat": "In rev-vdW-DF2's tests of this slab with Cl, CO and an adatom, a finer k-mesh than the energies' moved an energy of adsorption by up to 0.006 eV (0.5%), a wider cell (where the site was the same) by 0.01 eV (1.0%), and more held layers by 0.03 eV (2.5%), where the percentages are of those energies' mean size.", "series": ["Thermal ALD on NbSi₂(10-12) with SiH3CH3, in which the metal's precursor changes", "Thermal ALD on NbSi₂(10-12) from Nb(CH3O)5, in which the co-reactant changes", "Thermal ALD from Nb(CH3O)5 and SiH3CH3, in which the film or its face changes"], "conditions": "Single Nb(CH3O)5 units are in equilibrium with larger molecules, which are taken to land as such units with no barrier.", "method": {"slab": "The slab was cut from the crystal at rev-vdW-DF2's lattice (a = 4.810, c = 6.607 Å), and is 7.6 Å thick, with its lowest 52% of atoms held and Si outermost. In rev-vdW-DF2 it had the lowest surface energy, by only 1 to 3%, of 24 endings of 6 low-index faces that aren't polar, each in its smallest cell, at chemical potentials midway between those of the film's equilibria with its two neighbouring solids.", "dft": "Plane-wave PAW DFT in our DFT code. Each adsorbed fragment and each step was calculated alone on a slab about 11 to 14 Å wide. Learned potentials proposed poses and paths, and rev-vdW-DF2 gave the structures and the adsorbates' harmonic vibrations. r²SCAN+rVV10, optB88-vdW and RPBE are single points on those. optB88-vdW is close kin to rev-vdW-DF2, so their agreement shows little. RPBE has no dispersion, and can leave a molecule unbound on those structures, which acts as a false barrier to its landing, so its kinetics means little for bulky precursors.", "network": "The steps were listed by rule: the loss of each ligand, the scissions of small fragments, chosen transfers of H and of ligands, and the ways to volatile products. A step outside that list may be faster. A metal complex or silane that any of our cycles doses is taken only in the pose in which it lands, even where a step makes it on the face. Some have a form that is lower by 0.2 to about 2 eV, so such a step can be far too slow. No step here joins C* to C2*, which can matter. ", "rates": "Harmonic transition-state theory, on the adsorbates' own modes less a saddle's lowest, with those under 50 cm⁻¹ raised to that, and ideal gases with their full entropy. There's no tunnelling, and equivalent paths count once. Diffusion and a molecule's landing in its adsorbed state are assumed to have no barrier. An atom joins or leaves a solid, with no barrier, as a bare adatom. On a flat face a lone one usually lies well above the solid, so the last ligand may leave more easily at a real step or island. A metal atom can also do so with one of the face's O, as at a kink, and in a further run with one halogen. Either can give etching, which may or may not be real. Where DFT's layers of a compound film's own elements, or of Al or Zn, gather into islands, atoms also pass straight between those and the solids, which can speed etching as well as growth, though a step's values are a lone adatom's. Other atoms first have to leave theirs.", "simulation": "Our own mean-field rate equations, with 15 sites a nm² and nothing fitted to measurements, ran from the clean face for up to 100 cycles. Residues can go on building up for thousands, so even a growth that isn't marked as still changing may later fall, or stop. By-products never return, one with a metal, Si or B but no C or H leaves no faster than its vapour pressure in that functional allows (where it isn't also a reactant, and the calculated solids and 100 Pa of O2 can make it up; RPBE's is often many powers of ten above the others', and can give false etching), and the face keeps its structure. In a cycle, residues stay on top and block the face, and a solid that their chemical potentials favour is only noted. The precursor was also run by itself, on the steps that all its cycles on this face share, and once more with its metal's carbides, nitrides, oxides and phosphides free to grow and one atomic layer of the film within reach. Any carbon of its own can also become graphite, with no barrier, in a third such run, and in no other. In those three its own O, and its N except on a nitride, are crowded as its other fragments are. No other solid has a surface of its own, so the model can miss the growth of an oxide that ends a real window. The cycles ended sooner only where they repeated exactly, or were very slow to integrate. Any others are marked as still changing if their deposit varied by over 5% plus 0.005 atoms a nm² in the last 30, unless they swing. A swing's mean can depend on the time steps. The metal and each calculated compound of the film's two elements can grow, with no barrier to nucleation or to mixing, though a bare metal atom reaches a compound only through its pure solid, and one atomic layer of the earlier film can react in each cycle, or in the whole of a reactant's run by itself. Many windows rest on that depth. Si or B that nothing takes up stays adsorbed, so its dose limits itself by assumption. Bare foreign adatoms that are under 1e-20 a site name no solid, unless the face also holds islands of them, or bare carbon chains.", "crowding": "A fragment's binding weakens as in DFT's layers of it, or of one with the same two or more atoms other than H, and steeply beyond the densest, which a small cell can make too sharp for a large ligand. Any other, and NH3, is raised by the layer's spreading pressure times its van der Waals footprint, and if it's volatile by at most its binding. Any attraction in DFT's layers is left out, unless single atoms gather into islands. A gas with a calculated vapour pressure counts as volatile above 1e-4 Pa, a sharp switch that can itself start or stop the growth. Only this cycle's own layers lend their curves, so another cycle on this face may crowd the same fragment differently. A molecule that may lie on top of the layer takes almost no room, so one that evaporates slowly can pile up past a layer. A metal complex's saddle is raised as its reactants are, and any other by the mean of its two sides. There are no hydrogen bonds between unlike species, so NH3 and H2O are hindered too much. In 5678 of our rev-vdW-DF2 calculations of a fragment or a saddle in a layer of another, made after this rule was chosen, the mean rise was 0.52 eV, and 0.80 eV by this rule, whose mean error was 0.50 eV (77% of the rises' mean size). 40% of those layers were of O, CO, Cl or F, and 75% on pure metals. A full layer can jam, since a step's products need their whole size in it, which can give a false lack of growth. Growth can be very sensitive to those sizes: making one residue 7% smaller cut one cycle's a hundredfold, and giving fragments that differ only in H their own sizes, in place of one, moved some onsets by over 200 K, in several functionals alike. The model also assumes that H crowds only H, that bare metal atoms crowd only each other, that a co-reactant's own O, N, halogen, Si, B, Al or Zn species crowd only each other (but for O beside a halide or oxide precursor), and that all the rest crowd each other. In DFT's layers those groups do crowd each other. The assumption stands in for a real layer's defects and for reactions on top of it, so the groups' amounts can add up to more than a real face holds. One further run has a single group."}, "checks_against_measurements": ["This model missed our pass mark against published processes (70% of each outcome right, and temperatures within 50 K, better than guessing their median and 75% in order). So did an earlier version, whose cases guided its changes. It ran at its own doses, on flat faces, and is fitted to no case, but wasn't built blind to any. Growth counted, self-limited or not, at any temperature that the paper tried, unless one foreign solid stayed favoured. The figures are rev-vdW-DF2's. Its new cases are too few for a pass. Of 6 processes that grew the metal, it grew it in 3, but all of those are just old cases with one more dose. In 6 that grew an oxide or a nitride, it grew no metal, but nothing else either. For 7 precursors, its temperatures of decomposition were a mean 219 K from the published ones (42% of the absolute temperature; +162 K with its sign), or 120 K (23%; +40 K) if their carbon can become graphite, against 85 K for guessing their median. Many of the published ones are only upper bounds, and one is disputed. On the old cases, which are no test of the changes, it grew the metal in 19 of the 24 that did (RPBE in 4, and rev-vdW-DF2 in 2 if every adsorbate crowds every other), and wrongly in 3 of the 11 that didn't. It was off by 78 K (16%; +58 K) in 18 lowest reported temperatures of growth, against 47 K for guessing, and by 267 K (50%; +255 K) in 8 of decomposition, or 126 K (24%; +37 K) with graphite, against 86 K. Temperatures outside 50 to 650 °C count as those ends, and without graphite 9 of the 15 precursors didn't decompose below 650 °C. Most of the processes that grew the metal burn the ligands of Ru, Rh or Ir, and none confirms the model's growth from a chloride, or of a silicide or an aluminide.", "Against the tabulated enthalpies of 26 whole reactions of 12 precursors (halides, carbonyls and RuO₄), for each molecule of precursor, the mean absolute error was 1.57 eV (47% of the mean size) in rev-vdW-DF2, 1.59 (47%) in r²SCAN+rVV10, 1.94 (57%) in optB88-vdW and 1.76 (52%) in RPBE. Every one was too far uphill in every method, so the methods' spread doesn't show this error. VASP repeated three of them in all but RPBE, and was a further 0.05 to 0.36 eV uphill (2% to 13% of the error). In rev-vdW-DF2, 93 differences between them of over 0.3 eV (5.1 on average) were 15% off, and 95% had the right sign. So rev-vdW-DF2 missed our pass mark (0.5 eV and 15%). For 3 that burn two precursors' ligands, the mean absolute error was 5.53 eV (8.9% of the mean size) in rev-vdW-DF2, 4.46 (7.1%) in r²SCAN+rVV10, 5.67 (9.1%) in optB88-vdW and 4.88 (7.8%) in RPBE. So rev-vdW-DF2 missed our pass mark (the same).", "Against 15 barriers of small molecules on Ru, Rh, Ir and NiAl, derived from measurements (three are those of functionals that match molecular beams, one of them RPBE), the mean absolute error was 0.41 eV (46% of the mean size) in rev-vdW-DF2, 0.50 (55%) in r²SCAN+rVV10, 0.35 (39%) in optB88-vdW and 0.16 (18%) in RPBE. On average rev-vdW-DF2 put the 7 from the gas 0.56 eV (77%) too low, the 5 splittings on the surface 0.29 eV (31%) too low and the 3 recombinations 0.28 eV (22%) too high. In rev-vdW-DF2, 29 differences between them of over 0.2 eV (0.87 on average) were 58% off, and 86% had the right sign. So rev-vdW-DF2 missed our pass mark (0.2 eV and 25%, with differences under 50% off and 85% right in sign). RPBE met it. Trends between faces are barely tested. No measured case had a halogen, a precursor or a large ligand, or was on Mo or a silicide.", "Against 9 binding energies of H, O and small molecules on Ru, Rh and Ir, derived from measurements, the mean absolute error was 0.33 eV (29% of the mean size) in rev-vdW-DF2, 0.49 (43%) in r²SCAN+rVV10, 0.33 (29%) in optB88-vdW and 0.29 (25%) in RPBE. In rev-vdW-DF2, all of them were too strong. RPBE's error is mostly that of NH₃ and two alkanes, which it binds too weakly or not at all. So rev-vdW-DF2 missed our pass mark (0.2 eV and 25%, with differences under 50% off and 85% right in sign). Trends between faces are barely tested. No measured case had a halogen, a precursor or a large ligand, or was on Mo or a compound."], "this_network": {"fragments": 50, "steps": {"with a saddle": 76, "with no saddle on their lowest proposed path": 2, "with an estimated top": 1}, "layers": 14}, "how_steps_are_given": "All are for the bare face, and count from reactants that lie apart, so crowding changes them. A rate is the constant times each reactant's coverage, and a landing's is for one site at its dose's pressure. The lists of fastest steps rank only scissions, chosen transfers and desorption, and not additions or most other reverse steps, which may be faster.", "cycle": {"simulation": "rev-vdW-DF2's at 625 °C", "outcome": "self-limited growth, with solid SiO2 favoured", "its last cycle's balance for each Nb atom, to two figures, without traces but with side reactions, which an endless supply of gas can make huge": "Nb(CH3O)5(g) + 2 SiH3CH3(g) → NbSi2(s) + 0.24 HCHO(g) + C2H2(g) + 4.8 CO(g) + 12 H2(g)", "route": "One closed route along that cycle's net flows, for one unit of NbSi2. Others run beside it, so its net reaction needn't be the balance.", "net": {"reaction": "Nb(CH3O)5(g) + 2 SiH3CH3(g) → NbSi2(s) + C2H2(g) + 5 CO(g) + 25/2 H2(g)", "electronic energy, and free energy at 200, 300 and 400 °C with each gas at 1 bar, in eV": {"rev-vdW-DF2": [13.22, 1.58, -0.35, -2.3], "r²SCAN+rVV10": [14.75, 3.11, 1.19, -0.76], "optB88-vdW": [13.46, 1.82, -0.11, -2.06], "RPBE": [12.12, 0.48, -1.45, -3.4]}, "by_other_methods": {"about": "Enthalpy at 298 K, partly from measurement. The gases and the solid's free atoms are in each method, in Gaussians, with rev-vdW-DF2's vibrations. It has no spin–orbit coupling, whose lowering of a heavy atom would put deposition further downhill. No rate or simulation uses it. Against the tabulated enthalpies of 12 reductions of gaseous halides and oxides by H₂, the mean absolute error was 0.46 eV (20% of the mean size) in ωB97M-V, 0.55 (23%) in ωB97M(2) and 0.35 (15%) in CCSD(T). So ωB97M-V missed our pass mark (0.5 eV and 15%). On the 26 reactions by which the slabs' methods were checked, the mean absolute error was 0.72 eV (21% of the mean size) in ωB97M-V, 0.85 (25%) in ωB97M(2) and 0.32 (9.4%) in CCSD(T). On the 3 that burn ligands, the mean absolute error was 1.68 eV (2.7% of the mean size) in ωB97M-V, 1.68 (2.7%) in ωB97M(2) and 0.32 (2.1%) in CCSD(T) (on the 1 that gave a value). No scored case had Rh or Ir.", "enthalpy_at_25_°C_eV": {"CCSD(T)": 8.93, "ωB97M-V": 9.45, "ωB97M(2)": 9.47}}}, "doses": [{"dose": "Nb(CH3O)5", "sum": "Nb(CH3O)5(g) + 2 Si* → NbSi2(s) + 5 CO(g) + 15/2 H2(g)", "steps": [{"step": "Nb(CH3O)5(g) → Nb(CH3O)5*", "rev-vdW-DF2": [-2.5, 0.0, 3.7, 3.7, 3.6], "r²SCAN+rVV10": [-2.87, 0.0, 3.7, 3.7, 3.6], "optB88-vdW": [-2.5, 0.0, 3.7, 3.7, 3.6], "RPBE": [-0.08, 0.0, -6.1, -6.0, -5.9]}, {"step": "Nb(CH3O)5* → Nb(CH3O)4* + CH3O*", "rev-vdW-DF2": [-0.51, 0.12, 12.1, 12.3, 12.4], "r²SCAN+rVV10": [-0.53, 0.12, 12.1, 12.3, 12.4], "optB88-vdW": [-0.5, 0.11, 12.1, 12.3, 12.5], "RPBE": [-0.76, 0.0, 13.0, 13.1, 13.1], "bonds_at_the_saddle": "Nb–O 2.84 Å", "log10_prefactor": 13.3}, {"step": "Nb(CH3O)4* → Nb(CH3O)3* + CH3O*", "note": "Its lowest proposed path had no saddle. Any further barrier is the height of a pose on that path over the lowest one.", "rev-vdW-DF2": [-0.45, 0.02, 13.0, 13.1, 13.1], "r²SCAN+rVV10": [-0.45, 0.03, 13.0, 13.1, 13.1], "optB88-vdW": [-0.41, 0.02, 13.0, 13.1, 13.1], "RPBE": [-0.51, 0.0, 13.0, 13.1, 13.1], "log10_prefactor": 13.3}, {"step": "Nb(CH3O)3* → Nb(CH3O)2* + CH3O*", "rev-vdW-DF2": [-0.41, 0.28, 10.2, 10.7, 11.0], "r²SCAN+rVV10": [-0.5, 0.02, 12.9, 12.9, 13.0], "optB88-vdW": [-0.39, 0.22, 10.8, 11.2, 11.4], "RPBE": [-0.59, 0.34, 9.4, 10.1, 10.5], "bonds_at_the_saddle": "Nb–O 2.65 Å", "log10_prefactor": 13.1}, {"step": "Nb(CH3O)2* → Nb(CH3O)* + CH3O*", "rev-vdW-DF2": [-0.32, 0.12, 11.5, 11.7, 11.9], "r²SCAN+rVV10": [-0.38, 0.13, 11.4, 11.7, 11.8], "optB88-vdW": [-0.29, 0.11, 11.6, 11.8, 12.0], "RPBE": [-0.33, 0.01, 12.7, 12.7, 12.7], "bonds_at_the_saddle": "Nb–O 2.99 Å", "log10_prefactor": 12.8}, {"step": "Nb(CH3O)* → Nb* + CH3O*", "rev-vdW-DF2": [0.53, 1.21, -1.5, 0.7, 2.3], "r²SCAN+rVV10": [0.28, 1.11, -0.4, 1.7, 3.1], "optB88-vdW": [0.52, 1.19, -1.2, 1.0, 2.5], "RPBE": [0.91, 1.45, -4.0, -1.3, 0.6], "bonds_at_the_saddle": "Nb–O 2.70 Å", "log10_prefactor": 11.4}, {"step": "CH3O* → CH3* + O*", "times": "5", "rev-vdW-DF2": [-1.26, 1.38, -0.2, 2.3, 4.0], "r²SCAN+rVV10": [-1.35, 1.46, -1.0, 1.6, 3.4], "optB88-vdW": [-1.32, 1.27, 1.1, 3.3, 4.8], "RPBE": [-1.09, 1.47, -1.1, 1.5, 3.3], "bonds_at_the_saddle": "C–O 2.10 Å", "log10_prefactor": 14.4}, {"step": "CH3* → CH2* + H*", "times": "5", "rev-vdW-DF2": [0.09, 0.91, 4.4, 5.9, 6.9], "r²SCAN+rVV10": [0.06, 0.94, 4.1, 5.6, 6.7], "optB88-vdW": [0.11, 0.94, 4.1, 5.6, 6.7], "RPBE": [0.25, 0.93, 4.2, 5.7, 6.7], "bonds_at_the_saddle": "C–H 1.76 Å", "log10_prefactor": 13.9}, {"step": "CH2* → CH* + H*", "times": "5", "rev-vdW-DF2": [-0.16, 0.54, 8.4, 9.2, 9.8], "r²SCAN+rVV10": [-0.18, 0.64, 7.4, 8.4, 9.1], "optB88-vdW": [-0.17, 0.58, 8.0, 8.9, 9.5], "RPBE": [-0.1, 0.6, 7.8, 8.7, 9.4], "bonds_at_the_saddle": "C–H 1.62 Å", "log10_prefactor": 14.0}, {"step": "CH* → C* + H*", "times": "5", "rev-vdW-DF2": [0.58, 1.52, -1.7, 0.9, 2.7], "r²SCAN+rVV10": [0.68, 1.69, -3.5, -0.6, 1.5], "optB88-vdW": [0.6, 1.57, -2.3, 0.4, 2.3], "RPBE": [0.72, 1.64, -3.0, -0.1, 1.9], "bonds_at_the_saddle": "C–H 1.64 Å", "log10_prefactor": 14.3}, {"step": "C* + O* → CO*", "times": "5", "rev-vdW-DF2": [1.03, 2.07, -9.0, -5.1, -2.4], "r²SCAN+rVV10": [1.07, 2.2, -10.4, -6.3, -3.5], "optB88-vdW": [1.15, 2.17, -10.1, -6.0, -3.2], "RPBE": [0.53, 1.96, -7.8, -4.2, -1.6], "bonds_at_the_saddle": "C–O 1.76 Å", "log10_prefactor": 13.1}, {"step": "CO* → CO(g)", "times": "5", "rev-vdW-DF2": [1.41, 1.41, 1.3, 3.7, 5.4], "r²SCAN+rVV10": [1.46, 1.46, 0.8, 3.3, 5.1], "optB88-vdW": [1.37, 1.37, 1.7, 4.1, 5.8], "RPBE": [1.02, 1.02, 5.4, 7.2, 8.4], "log10_prefactor": 16.2}, {"step": "2 H* → H2*", "times": "15/2", "note": "Its top is the highest of several saddles.", "rev-vdW-DF2": [0.68, 1.35, -0.7, 1.9, 3.7], "r²SCAN+rVV10": [0.78, 1.51, -2.5, 0.4, 2.5], "optB88-vdW": [0.68, 1.31, -0.3, 2.2, 4.0], "RPBE": [0.61, 1.27, 0.1, 2.6, 4.3], "bonds_at_the_saddle": "H–H 0.77 Å", "log10_prefactor": 13.7}, {"step": "H2* → H2(g)", "times": "15/2", "rev-vdW-DF2": [0.23, 0.23, 13.0, 13.1, 13.1], "r²SCAN+rVV10": [0.3, 0.3, 12.4, 12.8, 13.1], "optB88-vdW": [0.16, 0.16, 13.0, 13.1, 13.1], "RPBE": [0.02, 0.02, 13.0, 13.1, 13.1], "log10_prefactor": 15.1}, {"step": "Nb* → Nb(s)", "reaction_energy_eV": {"rev-vdW-DF2": -0.3, "r²SCAN+rVV10": 0.05, "optB88-vdW": -0.34, "RPBE": -0.16}}, {"step": "1/2 Nb(s) + Si* → 1/2 NbSi2(s)", "times": "2", "reaction_energy_eV": {"rev-vdW-DF2": -0.68, "r²SCAN+rVV10": -0.78, "optB88-vdW": -0.56, "RPBE": -0.66}}]}, {"dose": "SiH3CH3", "sum": "2 SiH3CH3(g) → C2H2(g) + 5 H2(g) + 2 Si*", "steps": [{"step": "SiH3CH3(g) → SiH3CH3*", "times": "2", "rev-vdW-DF2": [-0.85, 0.0, 5.1, 5.0, 5.0], "r²SCAN+rVV10": [-0.91, 0.0, 5.1, 5.0, 5.0], "optB88-vdW": [-0.7, 0.0, 5.1, 5.0, 5.0], "RPBE": [-0.1, 0.0, 2.2, 2.1, 2.1]}, {"step": "SiH3CH3* → SiH2CH3* + H*", "times": "2", "rev-vdW-DF2": [-0.69, 0.03, 13.0, 13.1, 13.1], "r²SCAN+rVV10": [-0.78, 0.03, 13.0, 13.1, 13.1], "optB88-vdW": [-0.6, 0.05, 12.9, 13.0, 13.0], "RPBE": [-0.62, 0.04, 13.0, 13.1, 13.1], "bonds_at_the_saddle": "Si–H 1.96 Å", "log10_prefactor": 13.3}, {"step": "SiH2CH3* → SiHCH3* + H*", "times": "2", "note": "In DFT further bonds parted beyond its top.", "rev-vdW-DF2": [-0.34, 0.06, 13.0, 13.0, 13.0], "r²SCAN+rVV10": [-0.39, 0.05, 13.0, 13.1, 13.1], "optB88-vdW": [-0.35, 0.08, 12.7, 12.8, 12.9], "RPBE": [-0.33, 0.06, 13.0, 13.0, 13.0], "bonds_at_the_saddle": "Si–H 2.02 Å", "log10_prefactor": 13.5}, {"step": "SiHCH3* → SiCH3* + H*", "times": "2", "rev-vdW-DF2": [-0.36, 0.03, 13.0, 13.1, 13.1], "r²SCAN+rVV10": [-0.43, 0.03, 13.0, 13.1, 13.1], "optB88-vdW": [-0.35, 0.06, 12.8, 12.9, 12.9], "RPBE": [-0.35, 0.03, 13.0, 13.1, 13.1], "bonds_at_the_saddle": "Si–H 1.97 Å", "log10_prefactor": 13.4}, {"step": "SiCH3* → CH3* + Si*", "times": "2", "rev-vdW-DF2": [0.23, 1.68, -5.0, -1.9, 0.2], "r²SCAN+rVV10": [0.21, 1.79, -6.2, -2.9, -0.6], "optB88-vdW": [0.18, 1.69, -5.1, -2.0, 0.2], "RPBE": [0.33, 1.82, -6.5, -3.2, -0.9], "bonds_at_the_saddle": "C–Si 2.63 Å", "log10_prefactor": 12.8}, {"step": "CH3* → CH2* + H*", "times": "2", "values": "as above"}, {"step": "CH2* → CH* + H*", "times": "2", "values": "as above"}, {"step": "CH* → C* + H*", "values": "as above"}, {"step": "CH* + C* → CHC*", "rev-vdW-DF2": [-0.39, 0.78, 4.8, 6.2, 7.2], "r²SCAN+rVV10": [-0.43, 0.86, 3.9, 5.5, 6.6], "optB88-vdW": [-0.35, 0.83, 4.2, 5.8, 6.8], "RPBE": [-0.49, 0.75, 5.1, 6.4, 7.4], "bonds_at_the_saddle": "C–C 2.00 Å", "log10_prefactor": 13.1}, {"step": "CHC* + H* → C2H2*", "rev-vdW-DF2": [0.17, 1.05, 2.4, 4.3, 5.7], "r²SCAN+rVV10": [0.12, 1.21, 0.8, 3.0, 4.5], "optB88-vdW": [0.15, 1.13, 1.6, 3.7, 5.1], "RPBE": [-0.01, 1.07, 2.2, 4.2, 5.5], "bonds_at_the_saddle": "C–H 1.50 Å", "log10_prefactor": 13.6}, {"step": "C2H2* → C2H2(g)", "rev-vdW-DF2": [2.67, 2.67, -10.6, -5.8, -2.4], "r²SCAN+rVV10": [2.96, 2.96, -13.6, -8.3, -4.5], "optB88-vdW": [2.61, 2.61, -9.9, -5.2, -1.9], "RPBE": [2.07, 2.07, -4.2, -0.5, 2.1], "log10_prefactor": 17.8}, {"step": "2 H* → H2*", "times": "5", "values": "as above"}, {"step": "H2* → H2(g)", "times": "5", "values": "as above"}]}]}, "competing_reactions": {"fastest_steps_of_each_reactant_and_ligand": {"Nb(CH3O)5*": [{"step": "Nb(CH3O)5* → Nb(CH3O)4* + CH3O*", "values": "as above"}, {"step": "Nb(CH3O)5* + H* → Nb(CH3O)4* + CH3OH*", "rev-vdW-DF2": [0.79, 1.4, -0.5, 2.1, 3.9], "r²SCAN+rVV10": [0.89, 1.55, -2.1, 0.7, 2.7], "optB88-vdW": [0.82, 1.43, -0.8, 1.8, 3.6], "RPBE": [0.32, 1.34, 0.1, 2.6, 4.3], "bonds_at_the_saddle": "Nb–O 2.35 Å, O–H 1.26 Å", "log10_prefactor": 14.4}, {"step": "Nb(CH3O)5* → Nb(CH3O)5(g)", "rev-vdW-DF2": [2.5, 2.5, -3.1, 1.4, 4.5], "r²SCAN+rVV10": [2.87, 2.87, -7.0, -1.9, 1.7], "optB88-vdW": [2.5, 2.5, -3.0, 1.4, 4.5], "RPBE": [0.08, 0.08, 13.0, 13.1, 13.1], "log10_prefactor": 23.4}], "SiH3CH3*": [{"step": "SiH3CH3* → SiH2CH3* + H*", "values": "as above"}, {"step": "SiH3CH3* → SiH3CH3(g)", "rev-vdW-DF2": [0.85, 0.85, 7.8, 9.3, 10.4], "r²SCAN+rVV10": [0.91, 0.91, 7.2, 8.8, 9.9], "optB88-vdW": [0.7, 0.7, 9.4, 10.7, 11.5], "RPBE": [0.1, 0.1, 13.0, 13.1, 13.1], "log10_prefactor": 16.8}, {"step": "SiH3CH3* → SiH3* + CH3*", "rev-vdW-DF2": [-0.4, 1.22, -0.1, 2.1, 3.7], "r²SCAN+rVV10": [-0.5, 1.28, -0.7, 1.6, 3.3], "optB88-vdW": [-0.46, 1.29, -0.8, 1.5, 3.2], "RPBE": [-0.29, 1.31, -1.0, 1.4, 3.0], "bonds_at_the_saddle": "C–Si 2.25 Å", "log10_prefactor": 12.9}], "CH3O*": [{"step": "CH3O* → CH3* + O*", "values": "as above"}, {"step": "CH3O* → HCHO* + H*", "rev-vdW-DF2": [0.26, 1.55, -2.7, -0.1, 1.7], "r²SCAN+rVV10": [0.25, 1.51, -2.2, 0.3, 2.1], "optB88-vdW": [0.23, 1.63, -3.5, -0.8, 1.2], "RPBE": [0.51, 1.65, -3.7, -0.9, 1.0], "bonds_at_the_saddle": "C–H 1.65 Å", "log10_prefactor": 13.6}]}, "the_precursor_alone": {"gases_given_off_less_taken_up_per_nm2": {"H2(g)": 15, "C2H2(g)": 7.5, "Nb(CH3O)5(g)": -3.2, "HCHO(g)": 0.82, "C2H4(g)": 0.029, "CH3OH(g)": 0.013, "CH4(g)": 0.0072}, "left_on_each_nm2": {"O*": 15, "Si*": 1.5, "SiOCH3*": 0.36}, "one_of_its_routes": "3/7 NbSi2(s) + Nb(CH3O)5(g) → 2/7 Nb5Si3(s) + 5/2 C2H2(g) + 5 H2(g) + 5 O*", "steps": [{"step": "Nb(CH3O)5(g) → Nb(CH3O)5*", "values": "as above"}, {"step": "Nb(CH3O)5* → Nb(CH3O)4* + CH3O*", "values": "as above"}, {"step": "Nb(CH3O)4* → Nb(CH3O)3* + CH3O*", "values": "as above"}, {"step": "Nb(CH3O)3* → Nb(CH3O)2* + CH3O*", "values": "as above"}, {"step": "Nb(CH3O)2* → Nb(CH3O)* + CH3O*", "values": "as above"}, {"step": "Nb(CH3O)* → Nb* + CH3O*", "values": "as above"}, {"step": "CH3O* → CH3* + O*", "times": "5", "values": "as above"}, {"step": "CH3* → CH2* + H*", "times": "5", "values": "as above"}, {"step": "CH2* → CH* + H*", "times": "5", "values": "as above"}, {"step": "2 CH* → C2H2*", "times": "5/2", "rev-vdW-DF2": [0.37, 1.13, 1.4, 3.5, 5.0], "r²SCAN+rVV10": [0.37, 1.32, -0.6, 1.9, 3.6], "optB88-vdW": [0.4, 1.22, 0.5, 2.7, 4.3], "RPBE": [0.22, 1.16, 1.1, 3.3, 4.8], "bonds_at_the_saddle": "C–C 1.82 Å", "log10_prefactor": 13.4}, {"step": "C2H2* → C2H2(g)", "times": "5/2", "values": "as above"}, {"step": "2 H* → H2*", "times": "5", "values": "as above"}, {"step": "H2* → H2(g)", "times": "5", "values": "as above"}, {"step": "Nb* → Nb(s)", "values": "as above"}, {"step": "5/7 NbSi2(s) → 1/7 Nb5Si3(s) + Si*", "times": "2", "reaction_energy_eV": {"rev-vdW-DF2": 0.27, "r²SCAN+rVV10": 0.28, "optB88-vdW": 0.15, "RPBE": 0.23}}, {"step": "1/2 Nb(s) + Si* → 1/2 NbSi2(s)", "times": "2", "values": "as above"}]}, "by_thermodynamics": {"Nb(CH3O)5": {"reaction": "13/6 NbSi2(s) + Nb(CH3O)5(g) → 5/2 SiO2(s) + 19/6 NbC(s) + 11/6 SiC(s) + 15/2 H2(g)", "electronic energy, and free energy at 200, 300 and 400 °C with each gas at 1 bar, in eV": {"rev-vdW-DF2": [-8.63, -12.94, -13.51, -14.09], "r²SCAN+rVV10": [-9.37, -13.68, -14.24, -14.82], "optB88-vdW": [-9.57, -13.88, -14.44, -15.02], "RPBE": [-5.64, -9.95, -10.52, -11.1]}}, "SiH3CH3": {"reaction": "SiH3CH3(g) → SiC(s) + 3 H2(g)", "electronic energy, and free energy at 200, 300 and 400 °C with each gas at 1 bar, in eV": {"rev-vdW-DF2": [-0.01, -1.2, -1.38, -1.57], "r²SCAN+rVV10": [0.08, -1.11, -1.29, -1.48], "optB88-vdW": [0.03, -1.17, -1.35, -1.53], "RPBE": [0.6, -0.59, -0.77, -0.96]}}}, "decomposition_in_the_gas": {"method": "Single points in Gaussian bases in our DFT code, on PBE0-D3(BJ) structures, for the single steps that a search with the learned potential OrbMol-v2 found likeliest. Saddles have transition-state theory's rates, and bonds that break without one a ceiling, from rejoining at every collision. Surfaces, chains and routes of several steps aren't counted, and can be far faster. Against 5 measured rates of silanes' and aluminium alkyls' eliminations at high pressure, the rates were off by a mean factor of 18.1 in ωB97M-V, 19.8 in PBE0-D3(BJ) and 86.0 in r²SCAN-D4. So ωB97M-V missed our pass mark (tenfold, with differences under 50% off and 85% right in sign). No transition metal's rate was checked, nor the slowing at low pressure. These rates aren't in the simulation.", "Nb(CH3O)5": {"fastest_at_400_°C": "Nb(CH3O)5 → Nb(CH3O)3(HCHO) + CH3OH", "doubts": ["Some of these results are doubtful; see the notes after them."], "log10 of the calculated channels' forward rate per second at 200, 300 and 400 °C": {"ωB97M-V": [-7.9, -4.1, -1.6], "PBE0-D3(BJ)": [-6.3, -3.0, -0.7], "r²SCAN-D4": [-6.2, -2.9, -0.6], "ωB97M(2)": [-7.8, -3.9, -1.5], "CCSD(T)": [-7.5, -3.8, -1.3]}, "notes_on_the_results": {"doubts": ["The total lacks Nb(CH3O)5 → NbH(CH3O)4 + HCHO, which has no rate but may be faster.", "The splitting of Nb2(CH3O)10 isn't counted as decomposition. The total lacks their reactions with each other, and the oligomers' own channels."]}}, "SiH3CH3": {"fastest_at_400_°C": "SiH3CH3 → SiHCH3 + H2", "doubts": ["This molecule is one of the check's. At 915 °C and high pressure, ωB97M-V's rate for single molecules is 1.8 times too slow."], "log10 of the calculated channels' forward rate per second at 200, 300 and 400 °C": {"ωB97M-V": [-14.1, -9.2, -5.7], "PBE0-D3(BJ)": [-12.9, -8.2, -4.9], "r²SCAN-D4": [-12.6, -7.9, -4.7], "ωB97M(2)": [-15.1, -10.0, -6.4], "CCSD(T)": [-14.6, -9.5, -6.0]}}}}, "simulated_growth": {"about": "Simulated every 25 °C. Growth is the metal's atoms a nm² in the last cycle, and counts from 0.15. That deposit may then still be changing, by tenfold or more. What one reactant deposits otherwise is named at about that share, and etching is a net loss of the metal. Such rates assume an endless supply of gas. Self-limited growth needn't be saturated, since the cycle may clear the residues that stop a reactant by itself. A window is where growth is self-limited, the metal's share of the deposit is within 9 at.% of the film's, the precursor doesn't go on depositing with its residues, and no foreign solid is named. One is named only if it's favoured at the end of every dose (in unlimited growth, of the precursor's), among the elements and the incomplete set of compounds, nearly all binary, that were calculated. The face also has to hold over one atom a nm² of each of its foreign elements, even if only in whole ligands, so a solid may be favoured within a window too. Of several, the one that gains most for each of its atoms is named, though another may be more stable. All four functionals put every checked deposition from a halide, a carbonyl or RuO4 too far uphill, by about half of its enthalpy's mean size, so a lack of growth, or etching, may be false even where they agree.", "doubt": "The precursor's carbon has no sink in the model's main runs, so any that stays shuts the face, and limits the growth by assumption. A lack of deposition by the precursor alone, or a window's upper end, is therefore no sign that it's stable. In the other limit, if its carbon can also become graphite with no barrier, which may be too easy, the precursor alone still stops up to 650 °C in rev-vdW-DF2. Other residues, or fragments that don't reach bare C, can still shut the face, so that is no sign of stability either. Near or below the simulated amounts of O* and Si*, DFT's layers rebuild the face or react, so their saturation is unsure, and a real face may go on reacting.", "rev-vdW-DF2": {"Nb in a cycle": [0, 0, 0.005, 0, 0, 0, 0], "Si in a cycle": [0, 0, 0, 0.017, 0, 0, 0], "Nb from the precursor alone, with no sink for its carbon": [0, 0.012, 0, 0, 0, 0, 0], "Nb from the precursor alone, if its residues can form solids, and its carbon graphite, with no barrier": [0, 0.012, 0.025, 0, 0, 0, 0], "still_changing_in_the_last_cycle": "225 and 275 °C", "C left in broken ligands by its first dose": [4.3, 5.1, 6.6, 9.7, 6.4, 3.1, 0.36], "at_400_°C_where_the_cycles_give_no_growth": {"left_on_each_nm2": {"Si*": 16, "O*": 15}, "most_limiting_step": "None was found within a few cycles, but making CH3O* → HCHO* + H* ten times faster both ways helps later. No other step was followed so long."}}, "r²SCAN+rVV10": {"°C": [100, 150, 200, 250, 300, 350, 400], "Nb in a cycle": [0.0062, 0, 0.0097, 0, 0, 0, 0], "Si in a cycle": [0, 0, 0, 0, 0.017, 0, 0], "Nb from the precursor alone, with no sink for its carbon": [0, 0.012, 0, 0.028, 0, 0, 0], "Nb from the precursor alone, if its residues can form solids, and its carbon graphite, with no barrier": [0, 0.012, 0.0058, 0.032, 0.12, 0, 0], "still_changing_in_the_last_cycle": "225 °C", "C left in broken ligands by its first dose": [0.022, 1.0, 6.4, 8.7, 7.1, 3.6, 2.8], "at_400_°C_where_the_cycles_give_no_growth": {"left_on_each_nm2": {"O*": 16, "Si*": 16}, "most_limiting_step": "Nb(CH3O)5* → Nb(CH3O)4* + CH3O*, in the dose and purge of Nb(CH3O)5. Its barrier on the bare face is 0.12 eV. Made ten times faster both ways, it raises the growth a few cycles later from 5.1e-08 to 5.1e-07, the most of 25 tried that pile up no residue."}}, "optB88-vdW": {"°C": [100, 150, 200, 250, 300, 350, 400], "Nb in a cycle": [0, 0, 0, 0, 0, 0, 0], "Si in a cycle": [0, 0, 0, 0.0073, 0, 0.018, 0], "Nb from the precursor alone, with no sink for its carbon": [0, 0.019, 0.021, 0, 0, 0, 0], "Nb from the precursor alone, if its residues can form solids, and its carbon graphite, with no barrier": [0, 0.021, 0.014, 0, 0, 0, 0], "C left in broken ligands by its first dose": [4.8, 5.4, 8.6, 7.8, 4.0, 1.3, 0], "at_400_°C_where_the_cycles_give_no_growth": {"left_on_each_nm2": {"Si*": 16, "O*": 16}, "most_limiting_step": "None was found within a few cycles, but making C* + O* → CO* ten times faster both ways helps later. No other step was followed so long."}}, "RPBE": {"°C": [100, 150, 200, 250, 300, 350, 400], "Nb in a cycle": [0, 0, 0, 0, 0, 0, 0], "Si in a cycle": [0, 0, 0, 0, 0, 0, 0], "Nb from the precursor alone, with no sink for its carbon": [0, 0, 0, 0, 0, 0, 0], "Nb from the precursor alone, if its residues can form solids, and its carbon graphite, with no barrier": [0, 0, 0, 0, 0, 0, 0], "C left in broken ligands by its first dose": [0, 0, 0, 0, 0, 0, 0], "at_400_°C_where_the_cycles_give_no_growth": {"left_on_each_nm2": {"Si*": 16, "C2*": 0.36, "C*": 0.061, "CHC*": 0.052}, "most_limiting_step": "Nb(CH3O)5* → Nb(CH3O)4* + CH3O*, in the dose and purge of Nb(CH3O)5. Its barrier on the bare face is 0.00 eV. Made ten times faster both ways, it raises the growth a few cycles later from 1.5e-05 to 2.8e-05, the most of 19 tried that pile up no residue."}}, "rev-vdW-DF2, if every adsorbate crowds every other": {"50 to 75 °C": "no growth of NbSi2", "100 to 150 °C": "no growth of NbSi2, with solid Nb6C5 favoured", "175 °C": "no growth of NbSi2, with solid NbC favoured", "200 to 650 °C": "no growth of NbSi2, with solid SiO2 favoured"}}, "one_simulated_cycle": {"about": "Cycle 10 of rev-vdW-DF2's simulation at 625 °C, on each nm². Only the largest amounts are given.", "doses": [{"dose": "Nb(CH3O)5", "gases_given_off_less_taken_up": {"H2(g)": 1.9, "CO(g)": 1.1, "Nb(CH3O)5(g)": -0.27, "HCHO(g)": 0.065, "C2H2(g)": 0.064}, "left_after_its_purge": {"Si*": 15, "O*": 14}, "change_in_solids": {"NbSi2(s)": 0.27}}, {"dose": "SiH3CH3", "gases_given_off_less_taken_up": {"H2(g)": 1.4, "SiH3CH3(g)": -0.54, "C2H2(g)": 0.2, "CO(g)": 0.13}, "left_after_its_purge": {"Si*": 16, "O*": 14}, "change_in_solids": {}}]}, "simulated_window_up_to_400_°C": {"rev-vdW-DF2": "none", "r²SCAN+rVV10": "none", "optB88-vdW": "none", "RPBE": "none", "agreement": "No functional has one.", "rev-vdW-DF2, if every adsorbate crowds every other": "none"}}